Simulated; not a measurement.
{"formula": "Cr2(PO4)I", "space_group": "P2_1/c", "property": "lattice thermal conductivity", "of": {"temperature_K": 600}, "method": {"name": "the phonons' Boltzmann equation with three-phonon, four-phonon and isotope scattering but none by spins, and wave-like tunnelling between branches, on forces from r²SCAN+U", "program": "The DFT code, phono3py 4.13 and FourPhonon 1.3, with our own scripts for the force constants", "known_error": "In our test of r²SCAN near 300 K on 7 crystals with such strongly damped phonons, it was typically a factor of 1.4 from the measured value, and mostly too low. None of those was a metal or a magnet, or held hydrogen."}, "notes": ["The crystal is taken as perfectly ordered, and any mixing of its elements on one kind of site, as in a solid solution, would usually lower the conductivity, and greatly if their masses differ widely.", "The conductivity is a mean over directions, for the perfect lattice as it is at 0 K, whether or not that survives to this temperature.", "The force constants were fitted to the forces in 36 randomly displaced supercells, with Born charges found by perturbation theory with PBEsol+U, on the crystal as relaxed in that, with a U of 2.8 eV on Cr.", "The strongest bonds set the cubic forces' share, which says little of a loosely held atom.", "The carriers' medians are weighted by the heat that each mode carries, and that of the free path needn't be the product of the other two. These medians follow whichever modes still carry the heat, so more scattering can raise them.", "Branches are counted from the lowest at each wavevector.", "The phonons' mesh has 147 wavevectors, and a listed mode's share of the heat is that of all its equivalent wavevectors together. The modes nearest Γ also stand for the longer waves that the mesh misses, so their shares, and those of the lowest frequencies, depend on the mesh. The four-phonon rates are sampled at random, so the lifetime and share of a mode that is scattered mostly that way can be far off.", "Tunnelling between branches is in the conductivity, and is left out of the shares of the heat and of the medians.", "The heat capacity and the diffusivity too are the vibrations' alone.", "Wavevectors q are in the reciprocal axes of the conventional cell.", "The values leave out spin–orbit coupling.", "The remaining notes are on the crystal's structure and ground state.", "In our tests on oxides, the gap in r²SCAN with a U missed measured ones by 0.5 eV on average, and was about as often too wide as too narrow.", "r²SCAN+U can choose the wrong magnetic order, or give one to a crystal that really has none."], "caution": "Some of these results are doubtful; see the notes after them.", "values": {"conductivity_W_per_m_K": 1.4, "conductivity_by_axis_W_per_m_K": {"a": 1.4, "b": 1.3, "c": 1.7}, "principal_conductivities_W_per_m_K": [1.3, 1.4, 1.7], "isotopically_pure_conductivity_W_per_m_K": 1.5, "conductivity_in_100_nm_grains_W_per_m_K": 1.3, "conductivity_by_axis_within_one_100_nm_grain_W_per_m_K": {"a": 1.3, "b": 1.1, "c": 1.6}, "frequency_below_which_heat_is_carried_in_100_nm_grains_cm-1": {"50%": 110, "90%": 337}, "percent_of_heat_by_the_lowest_three_branches_in_100_nm_grains": 25, "lattice_thermal_diffusivity_mm2_per_s": 0.6, "isochoric_heat_capacity_MJ_per_m3_K": 2.4, "heat_carriers": {"median_free_path_nm": 2.4, "median_speed_km_per_s": 2.0, "median_lifetime_ps": 1.7, "percent_of_heat_capacity_that_carries_half_the_heat": 3.1}, "frequency_below_which_heat_is_carried_cm-1": {"50%": 77, "90%": 298}, "percent_of_heat_by_frequency_cm-1": {"0 to 50": 35, "50 to 100": 18, "100 to 150": 13, "150 to 200": 11, "200 to 250": 7, "250 to 300": 6, "300 to 350": 3, "350 to 400": 3, "over 400": 4}, "percent_of_heat_by_branch": {"1": 15, "2": 13, "3": 4, "4": 6, "5": 7, "6": 4, "7 to 96": 52}, "modes_that_carry_the_most_heat": [{"branch": 2, "at": "q = (0, 1/7, 0)", "equivalent_wavevectors": 2, "frequency_cm-1": 22, "speed_km_per_s": 2.7, "lifetime_ps": 36, "percent_of_heat": 5.4}, {"branch": 5, "at": "q = (1/7, 0, 0)", "equivalent_wavevectors": 2, "frequency_cm-1": 44, "speed_km_per_s": 4.4, "lifetime_ps": 7.7, "percent_of_heat": 3.1}, {"branch": 1, "at": "q = (0, 0, 1/3)", "equivalent_wavevectors": 2, "frequency_cm-1": 22, "speed_km_per_s": 2.9, "lifetime_ps": 13, "percent_of_heat": 3.0}, {"branch": 1, "at": "q = (0, 1/7, 0)", "equivalent_wavevectors": 2, "frequency_cm-1": 16, "speed_km_per_s": 2.1, "lifetime_ps": 29, "percent_of_heat": 2.6}, {"branch": 2, "at": "q = (1/7, 0, 0)", "equivalent_wavevectors": 2, "frequency_cm-1": 19, "speed_km_per_s": 2.4, "lifetime_ps": 21, "percent_of_heat": 2.6}, {"branch": 1, "at": "q = (1/7, 0, 0)", "equivalent_wavevectors": 2, "frequency_cm-1": 16, "speed_km_per_s": 2.1, "lifetime_ps": 28, "percent_of_heat": 2.5}, {"branch": 1, "at": "q = (0, 1/7, 1/3)", "equivalent_wavevectors": 4, "frequency_cm-1": 27, "speed_km_per_s": 2.8, "lifetime_ps": 5.3, "percent_of_heat": 1.7}, {"branch": 1, "at": "q = (1/7, 0, −1/3)", "equivalent_wavevectors": 2, "frequency_cm-1": 26, "speed_km_per_s": 2.1, "lifetime_ps": 12, "percent_of_heat": 1.4}], "heat_capacity_weighted_anharmonic_linewidth_percent_of_frequency": 4.3, "cubic_forces_at_classical_thermal_displacements_percent_of_harmonic": 21, "four_phonon_percent_of_heat_carrying_phonons_scattering": 24, "tunnelling_percent_of_conductivity": 36}, "structure": {"cell": {"a": 6.418, "b": 6.333, "c": 12.581, "beta": 104.83}, "sites": [["Cr", "4e", 0.0399, 0.1494, 0.1014], ["Cr", "4e", 0.4094, 0.5088, 0.1063], ["P", "4e", 0.0737, 0.1306, 0.3771], ["O", "4e", 0.0347, 0.1647, 0.9375], ["O", "4e", 0.055, 0.1713, 0.2587], ["O", "4e", 0.0977, 0.0332, 0.6077], ["O", "4e", 0.3001, 0.0376, 0.4362], ["I", "4e", 0.5026, 0.0289, 0.1599]], "relaxed_in": "r²SCAN+U (U = 1 eV on Cr)", "starting_structure": "a calculated one from the Materials Project"}, "ground_state": {"method": "r²SCAN+U", "program": "dft", "energy_above_hull_meV_per_atom": 24, "magnetic_order": "antiferromagnetic"}, "notes_on_the_results": {"notes": ["The direction of the lowest principal value lies along b.", "The forces are those of the antiferromagnetic state that was calculated, at 0 K. Its spins or orbitals then have less symmetry than the crystal, so the fit averages the force constants over their domains, and misses the harmonic forces by 0.5%. Heat that the spins carry is left out, and so is their scattering of phonons. That scattering would lower the lattice's part, above all where the spins are disordered. In our test at 300 K, MnF₂, MnO and MnTe, and NiO and Fe₂O₃ with a U, came out at 0.7 to 1.4 times their measured conductivities, but Cr₂O₃ at 3.4 times.", "The conductivity would be 23% higher without four-phonon scattering, and unchanged in the relaxation-time approximation.", "Our own correction for the longest sound waves, which phono3py's mesh samples poorly, gives 8% of the conductivity.", "The grains' walls are taken to scatter every phonon. The conductivity in grains includes 0.53 W/(m K) of tunnelling, which was calculated again with the walls' scattering added to the modes' widths. The values by axis within one grain include tunnelling.", "Tunnelling isn't calculated again for the mean values without four-phonon scattering and with one isotope of each element, but is held at 0.53 W/(m K).", "By the fitted force constants, the lowest optical mode at Γ is 38 cm⁻¹, moving the atoms mostly along b, with 98% of its kinetic energy on I; and the lowest mode of the waves that double the cell, at q = (0, 0, 1/2), is 29 cm⁻¹, with 75% of its kinetic energy on I and 13% on Cr. Under 40 cm⁻¹ the fit can be off by tens of cm⁻¹, and can hide a weak instability. A mode can be low because its atoms are heavy, so these shares needn't show which atom is held most loosely.", "At 600 K its phonons are strongly damped. Heat then also shifts their frequencies, which is left out, and can change the value by a third or more.", "A separate calculation of its harmonic spectrum, by frozen waves, found no imaginary mode at its own wavevectors."]}, "run_times": {"this_property": ["Drawing of randomly displaced supercells: 8 s on 4 vCPUs (AMD EPYC).", "r²SCAN+U single point, 38 runs (spin-polarised): from 56 s (192 atoms, 2 k-points) to 19 min (320 atoms, 4 k-points) on 16 vCPUs, summing to 3.7 h.", "r²SCAN+U single point, 2 runs (320 atoms, 2×2×2 k-mesh, spin-polarised): 18 to 19 min each on 32 vCPUs (Intel Xeon).", "PBEsol+U single point, 3 runs (64 atoms, spin-polarised): from 28 s (12 k-points) to 79 s (54 k-points) on 16 vCPUs (Intel Xeon), summing to 2.9 min.", "PBEsol+U search for the lowest filling of the orbitals (64 atoms, 4 k-points, spin-polarised, light settings): 22 s on 16 vCPUs (Intel Xeon).", "PBEsol+U relaxation (64 atoms, 12 k-points, spin-polarised, 6 steps): 89 s on 16 vCPUs (Intel Xeon).", "PBEsol+U single point with band energies, 2 runs (64 atoms, 54 k-points, spin-polarised): 74 s (bands at 29 k-points) and 2.5 min (bands at 38 k-points) on 16 vCPUs.", "PBEsol+U DFPT permittivity and Born charges with their ground state (64 atoms, 18 k-points, further k-points of its own for the field's response, spin-polarised): 5.6 min on 16 vCPUs (AMD EPYC).", "phono3py and FourPhonon, phonon Boltzmann transport with three-phonon scattering and randomly sampled four-phonon processes, after a fit of force constants to given forces (32 atoms, 147 three-phonon q-points): 14 min on 16 vCPUs (AMD EPYC).", "Together these used 87 vCPU-hours."]}}